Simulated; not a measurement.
{"formula": "C", "space_group": "P6_3/mmc", "property": "relaxed structure and ground state", "method": {"name": "r²SCAN", "program": "VASP 6.6.1", "in_general": "The crystal is relaxed with density functional theory in VASP, a plane-wave PAW code, using r²SCAN, a meta-GGA functional, with spin. DFT starts from a learned potential's guess (PET-MAD or PET-OMat) where that lies near the starting structure, and from the starting structure too where the guess goes far. A few collinear magnetic orders are tried wherever a moment survives, and the relaxation keeps the starting symmetry unless such an order lowers it. All this is at 0 K, for perfectly ordered crystals, without zero-point energy, spin–orbit coupling, a Hubbard U or long-range dispersion forces. VASP gives the energies, forces and stresses, and our own optimiser moves the atoms and the cell, with the stress corrected for the finite cutoff."}, "structure": {"cell": {"a": 2.456, "c": 7.065}, "sites": [["C", "2b", 0, 0, 0.25], ["C", "2c", "1/3", "2/3", 0.25]], "relaxed_in": "r²SCAN", "starting_structure": "a measured one from the Crystallography Open Database", "before_relaxation": {"space_group": "P6_3/mmc", "cell": {"a": 2.464, "c": 6.711}, "sites": [["C", "2b", 0, 0, 0.25], ["C", "2c", "1/3", "2/3", 0.25]]}}, "values": {"volume_Å3_per_atom": 9.22, "density_g_per_cm3": 2.16, "formation_energy_eV_per_atom": 0.0, "cohesive_energy_eV_per_atom": 7.61, "band_gap_eV": 0.0, "magnetic_order": "none"}, "measured": ["Measured at an unlisted temperature: a = 2.464 Å and c = 6.711 Å (Trucano and Chen, Nature, 1975; COD 9011577). The relaxed volume is 4.6% larger."], "notes_on_the_results": {"notes": ["Relaxed C: space group P6_3/mmc, 4 atoms in the primitive cell, 9.22 Å³ per atom, 2.16 g/cm³", "Neighbours: C1 has 3 C at 1.42 Å. C2 has 3 C at 1.42 Å.", "The strongest bonds, judged by their lengths, form layers, and the shortest contact between those is C–C at 3.53 Å.", "DFT ends in this structure both from the starting structure and from a learned potential's guess.", "Formation energy: 0.000 eV per atom, from graphite (space group P6_3/mmc).", "Magnetism: no moments survive from a start with parallel spins.", "Band gap (r²SCAN): none, or under 0.05 eV, as the valence and conduction bands touch or nearly do. The density of states at the Fermi level, averaged over about 0.1 eV, is under 0.02 per eV per atom."]}, "run_times": {"this_calculation": ["VASP, r²SCAN single point, 2 runs (4 atoms, 192 k-points, spin-polarised, light settings): 17 to 22 s each on 4 vCPUs.", "The learned potential PET-OMat, finite-difference Hessian to precondition DFT's relaxation, 5 runs (4 atoms): 10 to 11 s each on 4 vCPUs (AMD EPYC), summing to 52 s.", "VASP, r²SCAN relaxation, 5 runs (4 atoms): from 35 s (192 k-points, 3 steps) to 94 s (3,872 k-points, 3 steps) on 4 vCPUs, summing to 5.0 min.", "VASP, r²SCAN single point with band energies (4 atoms, 845 k-points, bands at 1,003 k-points): 3.5 min on 4 vCPUs (AMD EPYC).", "Together these used 40 vCPU-minutes."]}}